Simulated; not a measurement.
{"formula": "TaPd15Sn4", "space_group": "P4/mmm", "property": "plasma frequency and Fermi velocity", "method": {"name": "r²SCAN", "program": "The DFT code and BoltzTraP2 26.3.1", "known_error": "In our tests on 28 metals, its plasma frequencies missed the measured ones by 13% in the median and were mostly too high, most of all in the magnets Fe and FeSn, at 1.7 and 2.6 times the measured."}, "notes": ["BoltzTraP2 interpolated the bands from 468 irreducible k-points. The sums over the Fermi surface are at 300 K, without spin–orbit coupling. The plasma frequency is Drude's, unscreened. All electrons are taken to have one mean free path λ, which isn't calculated. Correlations that make electrons heavier are left out."], "values": {"plasma_frequency_eV": 1.99, "rms_fermi_velocity_1e5_m_per_s": 4.3, "resistivity_times_mean_free_path_1e-16_ohm_m2": 55.6, "lowest_plasma_frequency_eV": 1.32, "highest_plasma_frequency_eV": 2.25, "resistivity_times_mean_free_path_along_best_axis_1e-16_ohm_m2": 43.2, "resistivity_times_mean_free_path_along_worst_axis_1e-16_ohm_m2": 130}, "structure": {"cell": {"a": 3.984, "c": 19.977}, "sites": [["Ta", "1a", 0, 0, 0], ["Pd", "1c", 0.5, 0.5, 0], ["Pd", "2e", 0, 0.5, 0.5], ["Pd", "2h", 0.5, 0.5, 0.1959], ["Pd", "2h", 0.5, 0.5, 0.3987], ["Pd", "4i", 0, 0.5, 0.0941], ["Pd", "4i", 0, 0.5, 0.2984], ["Sn", "2g", 0, 0, 0.2014], ["Sn", "2g", 0, 0, 0.4004]], "relaxed_in": "r²SCAN", "starting_structure": "a calculated one from the Alexandria database"}, "ground_state": {"method": "r²SCAN", "program": "dft", "energy_above_hull_meV_per_atom": 0, "magnetic_order": "none"}, "notes_on_the_results": {"notes": ["The plasma frequency is 2.25 eV in the ab plane and 1.32 along c, with a root mean square of 1.99. On their own k-mesh, these sums have 0.13 states per eV and atom at the Fermi level.", "The resistivity times λ is 43.2 × 10⁻¹⁶ Ω m² in the ab plane and 130 along c, with a harmonic mean of 55.6."]}, "run_times": {"this_property": ["r²SCAN single point with band energies, 7 runs (20 atoms, 144 k-points): from 20 s (bands at 40 k-points) to 98 s (bands at 320 k-points) on 16 vCPUs (Intel Xeon), summing to 7.2 min.", "BoltzTraP2, band interpolation and Boltzmann transport, 4 runs (20 atoms, 12 bands): from 3 s (84 irreducible k-points) to 5 s (40 irreducible k-points) on 4 vCPUs (AMD EPYC), summing to 15 s.", "Together these used 1.9 vCPU-hours."]}}